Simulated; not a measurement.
{"formula": "Na2Ag3OsO6", "space_group": "C2/m", "property": "relaxed structure and formation energy", "method": {"name": "r²SCAN", "program": "dft", "known_error": "On oxides and halides in our tests, it missed measured formation enthalpies by 0.07 eV per atom and volumes by 1% on average. Its competing phases and elements may have used any of our builds. Put on one zero, their energies agreed within 0.13 meV per atom in nine of ten, but about one magnetic run in fifty ended in another state."}, "notes": ["A learned potential took the relaxation's first steps, and DFT finished it. No distortion of lower symmetry was looked for, except any that an order of spins or orbitals brings, so the crystal may be unstable against one.", "The values with spin–orbit coupling rest on a further run, with no atom moved and the spins started along c. All the others leave it out.", "The hull is built from a list of measured and predicted phases of these elements, in the same method. Most of those were relaxed by a learned potential and then loosely by DFT, which in a few left the potential's cell as it was.", "In our tests the cohesive energies of 22 transition metals missed by 0.4 eV per atom on average, and a compound carries its elements' errors in proportion.", "A label such as Ag1 counts that element's sites, in the structure's order.", "The formation energy is relative to bcc Na, fcc Ag, hcp Os and O₂ molecules.", "Our list of phases has no other structure of this formula, so none was compared.", "Its gap is called direct or indirect in the zone of the magnetic cell, which is twice as large as the crystal's primitive cell and folds its bands.", "With spin–orbit coupling a gap in r²SCAN is usually too narrow, so it needn't be nearer the real one than the gap without.", "The magnetic orders were compared without spin–orbit coupling, which is strong on Os, and can change which is lowest.", "r²SCAN can choose the wrong magnetic order, or give one to a crystal that really has none."], "caution": "Some of these results are doubtful; see the notes after them.", "values": {"formation_energy_eV_per_atom": -0.972, "energy_above_hull_meV_per_atom": 10, "cohesive_energy_eV_per_atom": 3.97, "band_gap_eV": 0.14, "gap_is_direct": false, "least_direct_gap_eV": 0.38, "density_g_per_cm3": 6.44, "volume_Å3_per_atom": 14.1, "magnetic_order": "antiferromagnetic", "kind_of_order_is_decided_in_this_method": true, "net_moment_μB_per_formula_unit": 0.0, "formation_energy_with_spin_orbit_eV_per_atom": -0.973, "band_gap_with_spin_orbit_eV": 0.0, "dimensions_of_bonding": 3, "is_polar": false, "nearest_neighbours_Å": {"Os–O": 1.88, "Ag–O": 2.06, "Na–O": 2.3}, "neighbours": {"Na": "6 O (2 at 2.30 and 4 at 2.31 Å)", "Ag1": "2 O at 2.06 Å (180° apart) and 4 Ag at 3.17 Å", "Ag2": "2 O at 2.06 Å (174° apart) and 3 Ag (1 at 2.93 and 2 at 3.17 Å)", "Os": "6 O at 1.88 Å [OsO₆ octahedron]", "O1": "1 Os at 1.88 Å, 1 Ag at 2.06 Å (Os–O–Ag 132°) and 2 Na at 2.31 Å", "O2": "1 Os at 1.88 Å, 1 Ag at 2.06 Å and 2 Na at 2.30 and 2.31 Å"}, "shortest_distances_of_other_pairs_Å": {"Na–Na": 3.23, "Na–Os": 3.23, "Ag–Os": 3.58, "Na–Ag": 3.6}, "lowest_mixture_of_other_formulas": [{"formula": "Na2OsO5", "space_group": "Cc", "share_of_atoms": 0.667, "formation_energy_eV_per_atom": -1.409, "structure_is_from": "Alexandria"}, {"formula": "Ag3O", "space_group": "P-31m", "share_of_atoms": 0.333, "formation_energy_eV_per_atom": -0.128, "structure_is_from": "the Materials Project"}], "energy_above_that_mixture_meV_per_atom": 10}, "structure": {"cell": {"a": 5.62, "b": 9.691, "c": 6.525, "beta": 107.83}, "sites": [["Na", "4g", 0, 0.1665, 0], ["Ag", "2c", 0, 0, 0.5], ["Ag", "4h", 0, 0.349, 0.5], ["Os", "2b", 0, 0.5, 0], ["O", "4i", 0.1642, 0, 0.8281], ["O", "8j", 0.0769, 0.361, 0.8288]], "relaxed_in": "r²SCAN", "before_relaxation": {"source": "a calculated one from the Alexandria database", "space_group": "C2/m", "cell": {"a": 5.733, "b": 9.933, "c": 6.622, "beta": 107.91}, "sites": [["Na", "4g", 0, 0.1667, 0], ["Ag", "2c", 0, 0, 0.5], ["Ag", "4h", 0, 0.3505, 0.5], ["Os", "2b", 0, 0.5, 0], ["O", "4i", 0.1662, 0, 0.8292], ["O", "8j", 0.0748, 0.3627, 0.8287]]}}, "notes_on_the_results": {"notes": ["Through its 6 O, Na shares edges with 3 Na and 3 Os. Through its 6 O, Os shares edges with 6 Na. That count leaves out Ag.", "With spin–orbit coupling any gap is at most 0.05 eV.", "Without a U, the gap in r²SCAN of a compound with moments on an open d shell can be several times too narrow."]}, "run_times": {"relaxation_and_ground_state": ["The learned potential PET-MAD, first guess at the structure, which DFT may not use (12 atoms): 10 s on 4 vCPUs (AMD EPYC).", "r²SCAN single point, 9 runs (12 atoms): from 10 s (100 k-points, light settings) to 27 s (100 k-points, spin-polarised, light settings) on 4 vCPUs (Intel Xeon), summing to 2.9 min.", "r²SCAN single point, 10 runs (spin-polarised): from 8 s (12 atoms, 144 k-points, light settings) to 47 s (24 atoms, 288 k-points) on 16 vCPUs (Intel Xeon), summing to 3.7 min.", "r²SCAN relaxation, 2 runs (spin-polarised): 35 s (12 atoms, 245 k-points, 6 steps) and 37 s (24 atoms, 60 k-points, 5 steps) on 16 vCPUs (Intel Xeon).", "r²SCAN single point with band energies, 4 runs (24 atoms, spin-polarised): from 17 s (40 k-points, bands at 12 k-points) to 3.2 min (288 k-points, bands at 76 k-points) on 16 vCPUs (Intel Xeon), summing to 7.2 min.", "r²SCAN+SOC single point with band energies (24 atoms, 40 k-points, bands at 12 k-points): 63 s on 16 vCPUs (Intel Xeon).", "Together these used 3.7 vCPU-hours."]}}